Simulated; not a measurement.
{"formula": "Mn6Ni16P7", "space_group": "Fm-3m", "property": "magnetic ground state among collinear orders", "method": {"name": "r²SCAN", "program": "dft", "known_error": "On metals of V to Ni other than oxides and halides in our tests, it told rightly whether a magnet has a net moment or is an antiferromagnet in 82 of 96, made strong magnets' net moments 14% too large on average, and gave moments to 13 of 22 that have no magnetic order. Its competing phases and elements may have used one too. Put on one zero, their energies agreed within 0.13 meV per atom in nine of ten, but about one magnetic run in fifty ended in another state."}, "notes": ["The moments are spins alone, and a site's is that within a sphere whose radius is about 0.4 of its atom's shortest bond.", "A label such as Ni1 counts that element's sites, in the structure's order.", "r²SCAN can give a metal moments that are too large, or that the real one lacks, and can choose the wrong order."], "caution": "Some of these results are doubtful; see the notes after them.", "values": {"magnetic_order": "antiferromagnetic", "kind_of_order_is_decided_in_this_method": true, "net_moment_μB_per_formula_unit": 0.0, "site_moments_μB": {"Mn": [3.81, -3.81], "Ni1": [0.24, -0.24], "Ni2": [0.08, -0.08]}, "list_of_orders": [{"order": "the ground state's order (spins opposed in 2/3 of the Mn–Mn pairs at 2.93 Å and none at 4.79 Å)", "energy_meV_per_magnetic_atom": -1.5}, {"order": "parallel spins", "energy_meV_per_magnetic_atom": 0}, {"order": "spins opposed in half of the Mn–Mn pairs at 2.93 Å and none at 4.79 Å", "energy_meV_per_magnetic_atom": 10.4}, {"order": "spins opposed in none of the Mn–Mn pairs at 2.93 Å and 2/3 at 4.79 Å", "energy_meV_per_magnetic_atom": 21}]}, "structure": {"cell": {"a": 10.914}, "sites": [["Mn", "24e", 0.3084, 0, 0], ["Ni", "32f", 0.1169, 0.1169, 0.1169], ["Ni", "32f", 0.3353, 0.3353, 0.3353], ["P", "4a", 0, 0, 0], ["P", "24d", 0, 0.25, 0.25]], "relaxed_in": "r²SCAN", "starting_structure": "a measured one from the Crystallography Open Database"}, "ground_state": {"method": "r²SCAN", "program": "dft", "energy_above_hull_meV_per_atom": 0}, "notes_on_the_results": {"notes": ["By their coarse meshes of k-points, the list's energies can be several meV off.", "Spins are opposed in 2/3 of the Mn–Mn pairs at 2.96 Å and in none at 4.18 Å. The spins form alternating (100) layers, 1.3 to 2.1 Å apart.", "This is the lowest state found from 13 collinear starts. The list's distances and energies, per Mn, are from rougher runs with fewer k-points, on the structure relaxed from parallel spins. With the two compared states relaxed and with the full k-points, this state lies 9.1 meV per Mn below parallel spins. The list leaves out further states, from +28 up.", "In its magnetic order, a distortion strains the crystal by up to 0.3% and shifts atoms by up to 0.08 Å, which is averaged out in the structure that is given."]}}